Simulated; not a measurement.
{"formula": "LaRhIn", "space_group": "P-62m", "property": "optical response and colour of a metal", "method": {"name": "r²SCAN", "program": "dft", "known_error": "In our tests on 21 metals, its reflectance near 633 nm missed the measured one by 4 percentage points in the median, but by 19 to 28 in copper, TiN and AuAl₂, and in an earlier test by 38 in VN."}, "notes": ["The spectrum is that of independent particles, without local fields or spin–orbit coupling. The free electrons' damping isn't calculated, but taken as 0.1 eV. The transitions between bands are smeared by 0.1 eV, and their lifetimes, which would smooth peaks and dips, are left out.", "A reflectance is a flat surface's at normal incidence, and the colour is that of its mirror reflection in daylight. They and ε are means over polarisations. The film is free-standing and has that mean ε, and the sunlight is AM1.5G. The sphere is far smaller than the wavelength, and a value for a range is a mean over photon energy. The dip is the lowest clear local minimum from 390 to 750 nm, and its place is only rough.", "r²SCAN misplaces the f levels of La, so the transitions from or to them are unreliable.", "The lowest plasmon is taken as the first energy at which ε₁ rises through zero with an ε₂ under 2, or under 5 if that zero is sharp. The strongest peak of energy loss can lie far higher. Over 8 eV ε₁ often grazes zero, so the plasmon can be many eV wide, and another zero could have counted. Its energy hasn't been tested against measurement.", "The remaining notes are on the crystal's structure and ground state.", "A real form can lie above another if it is made at high pressure or temperature. DFT can also misrank two forms, as r²SCAN puts rutile above anatase, and hcp Co above bcc."], "caution": "The crystal's structure or ground state is in some doubt; see the notes after the results.", "values": {"unscreened_plasma_energy_of_free_electrons_eV": 3.18, "least_unscreened_plasma_energy_over_polarisations_eV": 2.76, "polarisation_of_plasmon_and_onset": "along c", "lowest_plasmon_eV": 12.3, "interband_onset_eV": null, "reflectance_percent": {"450 nm": 54, "550 nm": 53, "633 nm": 51, "650 nm": 49}, "permittivity_at_633_nm": {"ε1": 4.4, "ε2": 20}, "dip_in_reflectance": {"wavelength_nm": 700, "reflectance_percent": 45}, "interband_ε2": {"0.5 eV": 93, "0.75 eV": 52, "1 eV": 27, "1.25 eV": 24, "1.5 eV": 19, "2 eV": 20, "3 eV": 12, "5 eV": 8.1}, "colour_CIELAB": {"L*": 78, "a*": 0, "b*": -1, "C*": 1}, "sunlight_absorbed_by_an_opaque_piece_percent": 42, "daylight_through_a_10_nm_film_percent": 23, "width_of_hyperbolic_range_eV": 0.0, "absorption_of_a_small_sphere_in_water_um2_per_um3": {"400 to 700 nm": 16, "700 to 1350 nm": 6.9}, "mean_interband_ε2_from_800_to_2500_nm": 39}, "structure": {"cell": {"a": 7.655, "c": 4.123}, "sites": [["La", "3f", 0.4144, 0, 0], ["Rh", "1a", 0, 0, 0], ["Rh", "2d", "1/3", "2/3", 0.5], ["In", "3g", 0.7556, 0, 0.5]], "relaxed_in": "r²SCAN", "starting_structure": "a calculated one from the Materials Project"}, "ground_state": {"method": "r²SCAN", "program": "dft", "energy_above_hull_meV_per_atom": 14, "magnetic_order": "none"}, "notes_on_the_results": {"notes": ["The free electrons' plasma energy is 3.18 eV (2.8 across c and 3.9 along c). The plasmon is given for light polarised along c, where the crystal conducts best. That polarisation's ε₁ first rises through zero at 1.19 eV, but with an ε₂ of 20 that is too damped to count as a plasmon. The lowest zero that is sharp, or has little loss, is the plasmon at 12.30 eV.", "Up to 8 eV, the mean ε₂ of the transitions between bands has a local peak of 21 at 2.1 eV. For light polarised along c, the ε₂ of the transitions between bands is already over 1 at 0.3 eV, the lowest energy that is looked at, so no onset is given. A clear window, in which it stays under 1 just above the plasmon, is looked for only where the plasmon lies under 5 eV.", "Between 0.5 and 5 eV, a small sphere of it in water absorbs with its most prominent peak at 1.68 eV, where its cross-section for each volume is 13 μm² per μm³ and ε is −1.2 + 12i for the polarisation that absorbs most. By 5 eV that cross-section has risen further, to 66. The sphere's plasmon needs ε₁ near −3.5 and a small ε₂.", "From 1.19 eV to 1.65 eV, ε₁ is negative for one polarisation and positive for another, and that is the widest of several such stretches. But to count as hyperbolic it has to be larger in size than ε₂ in both, and no such range is 0.05 eV wide. Within that stretch it comes nearest at 1.36 eV, where ε is −10 + 22i across c and 5.5 + 23i along c.", "The remaining notes are on the crystal's structure and ground state.", "The crystal lies 14 meV per atom above another structure of this formula, one built by analogy with a form of LuRhIn, in space group Pnma."]}, "run_times": {"this_property": ["r²SCAN single point with independent-particle optics (9 atoms, 396 k-points, 110 empty bands): 43 min on 4 vCPUs (Intel Xeon)."]}}